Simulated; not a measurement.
{"formula": "GaSnBi2", "space_group": "P4/mmm", "property": "Bader charges", "method": {"name": "r²SCAN+rVV10, with Bader's analysis of the density", "program": "our DFT code", "known_error": "In our tests on over 100 crystals, our DFT code's and VASP's mean charges of an element differed by 0.01 e in the median, and by about 0.3 e at most, in perchlorates, where our DFT code's match a calculation with all the electrons."}, "notes": ["A Bader charge is not an oxidation state: in a salt it's usually smaller, and in an alloy it also counts how the atoms share the space.", "Our own script averages the atoms' charges, and gives any maximum of the density on a bond between two like atoms of a non-metal or metalloid to those atoms.", "Electrons between the atoms, as in an electride, count as an atom's unless the density has a maximum there.", "The values leave out spin–orbit coupling."], "structure": {"cell": {"a": 4.83, "c": 4.727}, "sites": [["Ga", "1a", 0, 0, 0], ["Sn", "1c", 0.5, 0.5, 0], ["Bi", "2e", 0, 0.5, 0.5]], "relaxed_in": "r²SCAN+rVV10", "starting_structure": "a calculated one from the Alexandria database"}, "values": {"mean_charges_e": {"Ga": 0.06, "Sn": 0.11, "Bi": -0.08}, "mean_basin_volumes_Å3": {"Ga": 22.4, "Sn": 27.2, "Bi": 30.3}}, "ground_state": {"method": "r²SCAN+rVV10", "program": "our DFT code", "energy_above_hull_meV_per_atom": 218, "magnetic_order": "none"}, "notes_on_the_results": {"notes": ["The remaining notes are on the crystal's structure and ground state.", "Spin–orbit coupling takes the ground state's density of states at the Fermi level from 0.52 to 0.63 per eV per atom."]}, "run_times": {"this_property": ["Our DFT code, r²SCAN+rVV10 single point with Bader charges (4 atoms, 1,936 k-points): 24 s on 4 vCPUs (Intel Xeon)."]}}